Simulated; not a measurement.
{"layers_of": "CHC", "formula": "C2H", "series": "Only the coverage changes.", "face": "η₂-CuAl(001)", "about": "Part of a network of reactions for the thermal atomic layer deposition of CuAl on itself. The slab was cut from the crystal at rev-vdW-DF2's lattice (a = 12.064, b = 4.085, c = 6.914 Å), and is 11.3 Å thick, with its lowest 70% of atoms held and Al and Cu outermost. That cell is monoclinic, with β = 124.9°. In rev-vdW-DF2 it had the lowest surface energy of 43 endings of 6 low-index faces that aren't polar, each in its smallest cell, at chemical potentials midway between those of the film's equilibria with its two neighbouring solids. In rev-vdW-DF2's tests of this slab with Cl, CO and an adatom, a finer k-mesh than the energies' moved an energy of adsorption by up to 0.02 eV (1.6%), a wider cell (where the site was the same) by 0.01 eV (1.1%), and more held layers by 0.05 eV (3.6%), where the percentages are of those energies' mean size. The film is taken to be this form of the crystal, though it may grow in another, or be amorphous.", "method": "Plane-wave PAW DFT in our DFT code. rev-vdW-DF2 made the structures and vibrations, from starts that learned potentials proposed, and r²SCAN+rVV10, optB88-vdW and RPBE are single points on those structures. optB88-vdW is close kin to rev-vdW-DF2, so their agreement shows little. RPBE has no dispersion, so it binds large fragments too weakly, to the slab and to each other. A star marks what is adsorbed. Energies are electronic, with no zero-point energy unless they say so. PET-MAD ran with D3 dispersion. The slab is Al60Cu55, with its lowest 80 atoms held, in a cell of 1.23 nm² by 30 Å, with a dipole correction. Its k-mesh is 2×2 shifted for structures and 3×3 shifted for energies, which are extrapolated from a Gaussian smearing of 0.2 eV. Each energy had a search for lower electronic states. rev-vdW-DF2's also tested for a magnet, and the other methods have spin only where it found one. Each layer is the lowest that was found with every copy whole and touching the slab, and with no atom of the slab over about 1.8 Å from its site. It has to repeat with the cell, so an order that doesn't fit is missed. Copies may not come within bonding distance, of about 1.25 single bonds, except by metal, Si or B atoms, or as bare P. Nothing here tests a layer against breaking up, or against a compound of the film.", "known_errors": ["Against 9 binding energies of H, O and small molecules on Ru, Rh and Ir, derived from measurements, the mean absolute error was 0.33 eV (29% of the mean size) in rev-vdW-DF2, 0.49 (43%) in r²SCAN+rVV10, 0.33 (29%) in optB88-vdW and 0.29 (25%) in RPBE. In rev-vdW-DF2, all of them were too strong. RPBE's error is mostly that of NH₃ and two alkanes, which it binds too weakly or not at all. In rev-vdW-DF2, 7 differences between them of over 0.2 eV (0.61 on average) were 25% off, and 100% had the right sign. So rev-vdW-DF2 missed our pass mark (0.2 eV and 25%, with differences under 50% off and 85% right in sign). Trends between faces are barely tested. No measured case had a halogen, a precursor or a large ligand, or was on Mo or a compound.", "Against the 7 densest layers seen in vacuum on Ru and Rh, the mean absolute error was 0.10 of a layer (17% of the mean size) in rev-vdW-DF2, 0.14 (23%) in r²SCAN+rVV10, 0.10 (17%) in optB88-vdW and 0.08 (14%) in RPBE. Ours end where one more molecule binds by under 30 kT, partly at assumed temperatures, and Cl's and Br's were 56% and 31% too dense in rev-vdW-DF2, though slow sticking may limit the measured ones. Against 2 measured falls of binding with coverage on Ru, the mean absolute error was 0.18 eV (41% of the mean size) in rev-vdW-DF2, 0.15 (34%) in r²SCAN+rVV10, 0.18 (40%) in optB88-vdW and 0.07 (16%) in RPBE. So rev-vdW-DF2 met our pass mark (20% in the layers, and 0.2 eV and 50% in the falls). No measured case was of a large ligand, or on Mo or a compound.", "For 42 random fragments and faces, a search twice as long from another seed differed by 0.010 eV a copy on average over 216 counts (4% of their mean change with coverage), and 0.24 at worst, where no atom of the slab had moved by over 0.8 Å. Where one had, it was 0.037 eV a copy on average over 69 counts (11% of their mean change with coverage), and 0.23 at worst.", "In 54 random cases with no spin in the narrower cells, VASP's r²SCAN+rVV10 gave the changes in a copy's mean energy with coverage within 0.011 eV of this program's on average (2.4% of their mean size), and 0.05 eV at worst."], "search": "At each count the learned potential PET-MAD began 64 to 112 relaxations, of ordered and random arrangements and of changes to the lowest. Another learned potential also ranked the lowest, with short anneals. DFT relaxed up to 5 of each count, and a lower one may exist.", "reaction": "2 CH4(g) → CHC* + 3.5 H2(g)", "how_to_read": "A further copy's energy is the mean for those added since the row before. Structures have z from the clean slab's highest atom. Distances between copies leave out H. Only the last listed copy vibrates, with everything else still, and it needn't be a typical one.", "clean_face_in_rev-vdW-DF2": {"sides_Å": [[11.86, 0.0], [-5.73, 10.39]], "repeats_of_its_smallest_cell": 5, "work_function_eV": 4.09, "highest_atoms_Å": "Cu -0.30 7.53 -1.24; Cu -3.82 9.61 -1.24; Cu 3.22 5.45 -1.24; Cu 6.74 3.37 -1.24; Cu 10.25 1.30 -1.24; Cu 7.70 0.99 -1.13; Cu 4.18 3.06 -1.13; Cu 5.49 9.30 -1.13; Cu -2.85 7.22 -1.13; Cu 0.66 5.14 -1.13; Al -1.62 9.31 -0.19; Al 0.59 1.00 -0.19; Al 1.90 7.24 -0.19; Al 5.42 5.16 -0.19; Al 8.94 3.08 -0.19; Cu 0.84 9.46 -0.05; Cu 3.05 1.15 -0.05; Cu 4.36 7.38 -0.05; Cu 7.88 5.30 -0.05; Cu -0.47 3.23 -0.05; Al 5.52 1.32 0.00; Al 2.00 3.39 0.00; Al 3.31 9.63 0.00; Al 6.83 7.55 0.00; Al -1.51 5.47 0.00"}, "layers": [{"copies": 1, "per_nm²": 0.8, "each_further_copy_eV": {"rev-vdW-DF2": 3.58, "r²SCAN+rVV10": 3.97, "optB88-vdW": 3.42, "RPBE": 4.02, "range": "0.60 eV, 16% of their mean size (0.55 eV without RPBE)", "signs": "agree"}, "in_rev-vdW-DF2": {"copies_by_their_bonds": {"C to 1 Al; C to 2 Al": 1}, "bonds_to_the_slab_Å": {"C–Al": "2.00 to 2.45"}, "mean_bader_charge_e": -1.06, "work_function_eV": 3.99, "largest_move_of_a_slab_atom_Å": 0.44, "the_last_copy's_wavenumbers_cm-1": "112 198 275 300 348 562 610 1789 3254", "structure_Å": "C -0.08 6.23 1.61; C 0.96 6.62 2.19; H 1.59 6.83 3.04"}}, {"copies": 5, "per_nm²": 4.1, "mean_of_all_copies_eV": {"rev-vdW-DF2": 3.66, "r²SCAN+rVV10": 4.01, "optB88-vdW": 3.52, "RPBE": 4.22}, "in_rev-vdW-DF2": {"copies_by_their_bonds": {"C to 1 Al; C to 2 Al": 2, "C to 1 Al and 1 Cu; C to 1 Al and 2 Cu": 1, "C to 1 Al and 1 Cu; C to 2 Al and 2 Cu": 1, "C to 1 Al and 1 Cu; C to 2 Al and 1 Cu": 1}, "bonds_to_the_slab_Å": {"C–Al": "1.93 to 2.49", "C–Cu": "2.00 to 2.38"}, "to_the_nearest_other_copy_Å": "3.20 to 4.30", "mean_bader_charge_e": -1.52, "work_function_eV": 3.93, "largest_move_of_a_slab_atom_Å": 1.27, "the_last_copy_is_bonded": "C to 1 Al and 1 Cu; C to 2 Al and 1 Cu", "the_last_copy's_wavenumbers_cm-1": "234 309 380 504 585 737 1091 1221 2798", "structure_Å": "C 4.31 2.32 0.82; C 3.20 2.69 1.52; H 3.08 2.49 2.59; C -1.48 7.03 1.59; C -1.60 8.16 2.14; H -1.68 8.82 2.99; C 2.50 8.73 1.04; C 2.55 7.54 1.71; H 3.05 7.31 2.66; C 8.63 1.64 1.99; C 8.29 2.77 2.39; H 7.99 3.66 2.92; C 5.45 9.98 0.97; C 5.76 8.63 1.15; H 5.08 8.01 1.79"}}, {"copies": 7, "per_nm²": 5.7, "mean_of_all_copies_eV": {"rev-vdW-DF2": 3.68, "r²SCAN+rVV10": 4.03, "optB88-vdW": 3.52, "RPBE": 4.27}, "in_rev-vdW-DF2": {"copies_by_their_bonds": {"C to 1 Al; C to 2 Al": 3, "C to 2 Al; C to 2 Al and 2 Cu": 2, "C to 1 Al and 1 Cu; C to 1 Al and 2 Cu": 1, "C to 2 Al and 1 Cu; C to 2 Al and 2 Cu": 1}, "bonds_to_the_slab_Å": {"C–Al": "1.92 to 2.42", "C–Cu": "2.02 to 2.27"}, "to_the_nearest_other_copy_Å": "3.17 to 3.35", "mean_bader_charge_e": -1.58, "work_function_eV": 3.69, "largest_move_of_a_slab_atom_Å": 1.2, "the_last_copy_is_bonded": "C to 2 Al; C to 2 Al and 2 Cu", "the_last_copy's_wavenumbers_cm-1": "223 320 358 469 566 702 1054 1126 2949", "structure_Å": "C 2.04 4.64 1.77; C 2.00 5.60 2.56; H 1.89 6.19 3.46; C 10.50 0.01 2.09; C 11.24 0.66 2.84; H 11.83 1.15 3.60; C 5.28 3.55 1.93; C 5.28 4.70 2.39; H 5.25 5.61 2.97; C -2.18 4.47 0.86; C -2.26 3.24 1.44; H -1.69 2.93 2.34; C 7.77 0.11 0.47; C 6.90 0.79 1.36; H 6.92 0.55 2.44; C 0.41 7.61 0.56; C -0.66 7.73 1.48; H -0.49 7.61 2.57; C -4.22 10.03 0.56; C -4.04 8.93 1.45; H -4.46 8.98 2.47"}}, {"copies": 10, "per_nm²": 8.1, "mean_of_all_copies_eV": {"rev-vdW-DF2": 3.76, "r²SCAN+rVV10": 4.1, "optB88-vdW": 3.63, "RPBE": 4.39}, "in_rev-vdW-DF2": {"copies_by_their_bonds": {"C to 1 Al and 1 Cu; C to 2 Al and 2 Cu": 2, "C to 1 Al and 1 Cu; C to 2 Al and 1 Cu": 2, "C to 1 Al; C to 2 Al": 2, "C to 1 Al; C to 1 Al and 1 Cu": 1, "C to 1 Al and 1 Cu; C to 1 Al and 2 Cu": 1, "C to 1 Al": 1, "C to 1 Al; C to 2 Al and 1 Cu": 1}, "bonds_to_the_slab_Å": {"C–Al": "1.92 to 2.53", "C–Cu": "1.91 to 2.26"}, "to_the_nearest_other_copy_Å": "2.79 to 3.25", "mean_bader_charge_e": -1.45, "work_function_eV": 3.38, "largest_move_of_a_slab_atom_Å": 1.53, "the_last_copy_is_bonded": "C to 1 Al and 1 Cu; C to 2 Al and 1 Cu", "the_last_copy's_wavenumbers_cm-1": "261 315 348 485 569 753 1067 1311 2867", "structure_Å": "C -0.15 3.13 1.80; C 0.28 3.22 2.95; H 0.58 3.28 3.98; C 7.51 3.71 0.61; C 6.73 4.48 1.45; H 7.04 4.77 2.46; C -3.44 9.65 0.67; C -4.16 10.64 1.37; H -3.99 10.86 2.43; C 2.16 5.54 0.75; C 3.52 5.83 0.89; H 3.75 6.86 1.21; C 4.33 2.52 0.76; C 3.17 2.53 1.56; H 3.18 1.96 2.50; C -3.78 7.25 2.94; C -3.67 6.97 4.12; H -3.56 6.72 5.16; C -1.05 6.18 1.68; C -0.54 6.67 2.70; H -0.22 7.11 3.62; C 1.64 8.62 1.70; C 2.31 8.65 2.76; H 2.87 8.65 3.67; C 8.93 1.01 2.14; C 8.94 2.03 2.84; H 8.94 2.89 3.49; C 4.96 9.17 0.60; C 5.67 8.23 1.31; H 5.23 7.76 2.21"}}, {"copies": 12, "per_nm²": 9.7, "mean_of_all_copies_eV": {"rev-vdW-DF2": 3.86, "r²SCAN+rVV10": 4.21, "optB88-vdW": 3.72, "RPBE": 4.49}, "in_rev-vdW-DF2": {"copies_by_their_bonds": {"C to 1 Al and 1 Cu; C to 2 Al and 2 Cu": 3, "C to 1 Al; C to 2 Al": 3, "C to 1 Al and 1 Cu; C to 2 Al and 1 Cu": 2, "C to 1 Al": 2, "C to 2 Al and 1 Cu": 1, "C to 1 Al; C to 1 Al and 1 Cu": 1}, "bonds_to_the_slab_Å": {"C–Al": "1.93 to 2.51", "C–Cu": "1.90 to 2.24"}, "to_the_nearest_other_copy_Å": "2.84 to 3.10", "mean_bader_charge_e": -1.35, "work_function_eV": 3.36, "largest_move_of_a_slab_atom_Å": 1.47, "the_last_copy_is_bonded": "C to 1 Al; C to 1 Al and 1 Cu", "the_last_copy's_wavenumbers_cm-1": "119 163 279 317 455 542 637 1866 3320", "structure_Å": "C 4.38 2.52 0.65; C 3.22 2.52 1.44; H 3.26 2.00 2.42; C 9.23 0.91 2.15; C 9.38 1.89 2.88; H 9.48 2.72 3.56; C 2.15 5.52 0.65; C 3.51 5.82 0.79; H 3.75 6.84 1.12; C -3.60 9.58 0.58; C -4.17 10.61 1.34; H -3.94 10.78 2.40; C 1.92 8.28 2.05; C 2.49 8.77 3.03; H 2.96 9.21 3.88; C -3.82 7.26 2.97; C -3.65 7.02 4.16; H -3.50 6.81 5.20; C -0.65 9.93 1.49; C -1.09 9.96 2.65; H -1.50 9.99 3.64; C 7.49 3.53 0.64; C 6.71 4.36 1.45; H 6.98 4.62 2.48; C 6.34 1.82 3.10; C 6.33 2.02 4.31; H 6.33 2.20 5.37; C 4.92 9.09 0.56; C 5.62 8.14 1.26; H 5.17 7.65 2.15; C -0.95 6.25 1.70; C -0.52 6.68 2.78; H -0.23 7.08 3.73; C -0.09 3.16 1.77; C 0.44 3.32 2.88; H 0.79 3.43 3.89"}}, {"copies": 13, "per_nm²": 10.6, "mean_of_all_copies_eV": {"rev-vdW-DF2": 3.93, "r²SCAN+rVV10": 4.29, "optB88-vdW": 3.78, "RPBE": 4.55}, "in_rev-vdW-DF2": {"copies_by_their_bonds": {"C to 1 Al and 1 Cu; C to 2 Al and 2 Cu": 5, "C to 1 Al": 3, "C to 2 Al and 1 Cu": 2, "C to 1 Al; C to 3 Al": 1, "C to 2 Al": 1, "C to 1 Al; C to 2 Al": 1}, "bonds_to_the_slab_Å": {"C–Al": "1.96 to 2.52", "C–Cu": "1.97 to 2.26"}, "to_the_nearest_other_copy_Å": "2.82 to 3.16", "mean_bader_charge_e": -1.3, "work_function_eV": 3.48, "largest_move_of_a_slab_atom_Å": 1.51, "the_last_copy_is_bonded": "C to 1 Al and 1 Cu; C to 2 Al and 2 Cu", "the_last_copy's_wavenumbers_cm-1": "270 317 372 487 572 762 1060 1311 2891", "structure_Å": "C 1.08 3.87 3.16; C 0.89 3.80 4.37; H 0.74 3.78 5.43; C 2.04 5.69 0.52; C 3.40 5.67 0.85; H 3.75 6.48 1.50; C -0.55 9.97 1.47; C -0.94 10.09 2.64; H -1.30 10.22 3.65; C 7.36 3.48 0.49; C 6.64 4.33 1.34; H 6.95 4.54 2.38; C 6.76 1.75 2.86; C 7.14 1.89 4.01; H 7.47 2.01 5.02; C 9.61 0.71 2.03; C 10.49 1.26 2.72; H 11.19 1.84 3.31; C 2.19 8.15 2.52; C 2.83 8.69 3.42; H 3.40 9.17 4.19; C 10.16 3.91 1.43; C 9.73 4.22 2.55; H 9.32 4.55 3.49; C -0.76 6.63 1.85; C -0.46 7.07 2.96; H -0.21 7.43 3.94; C 8.08 7.33 2.93; C 8.22 7.14 4.13; H 8.33 6.98 5.19; C -3.61 9.64 0.56; C -4.27 10.57 1.38; H -3.96 10.73 2.43; C 4.30 2.46 0.58; C 3.18 2.57 1.41; H 3.23 2.07 2.40; C 4.82 8.89 0.53; C 5.60 8.06 1.29; H 5.21 7.59 2.21"}}, {"copies": 15, "per_nm²": 12.2, "mean_of_all_copies_eV": {"rev-vdW-DF2": 4.13, "r²SCAN+rVV10": 4.5, "optB88-vdW": 3.96, "RPBE": 4.74}, "in_rev-vdW-DF2": {"copies_by_their_bonds": {"C to 1 Al": 5, "C to 1 Al; C to 2 Al and 1 Cu": 3, "C to 1 Al and 1 Cu; C to 2 Al and 2 Cu": 2, "C to 1 Al; C to 2 Al": 2, "C to 2 Al and 1 Cu; C to 2 Al and 2 Cu": 1, "C to 1 Al and 2 Cu; C to 2 Al and 2 Cu": 1, "C to 1 Al and 1 Cu": 1}, "bonds_to_the_slab_Å": {"C–Al": "1.93 to 2.48", "C–Cu": "1.96 to 2.29"}, "to_the_nearest_other_copy_Å": "2.79 to 3.17", "mean_bader_charge_e": -1.14, "work_function_eV": 3.34, "largest_move_of_a_slab_atom_Å": 1.72, "the_last_copy_is_bonded": "C to 1 Al and 1 Cu", "the_last_copy's_wavenumbers_cm-1": "92 171 234 258 366 591 683 1910 3369", "structure_Å": "C -0.91 5.36 3.24; C -0.41 5.52 4.35; H 0.04 5.65 5.31; C 6.38 1.96 3.41; C 6.70 2.13 4.58; H 6.99 2.30 5.60; C 7.32 7.85 3.35; C 7.77 7.98 4.48; H 8.17 8.07 5.47; C 3.08 3.06 2.98; C 2.92 3.02 4.19; H 2.80 2.98 5.26; C 4.07 9.86 2.87; C 4.88 10.11 3.74; H 5.64 10.28 4.48; C 5.40 3.15 0.44; C 5.29 4.37 1.14; H 5.61 4.39 2.20; C -5.27 9.29 0.44; C -4.27 10.16 0.85; H -3.78 10.03 1.82; C 2.45 4.88 0.33; C 1.35 5.36 1.01; H 0.97 4.79 1.87; C 7.49 0.55 0.80; C 8.54 1.48 0.60; H 9.60 1.12 0.71; C -2.27 7.22 0.83; C -1.97 7.62 1.98; H -1.73 7.95 2.97; C 1.09 8.18 2.55; C 1.27 8.92 3.51; H 1.41 9.59 4.34; C 8.09 4.65 1.66; C 8.16 4.77 2.90; H 8.17 4.92 3.96; C 4.29 0.21 1.33; C 4.26 0.23 2.57; H 4.18 0.31 3.64; C 4.62 7.13 2.37; C 3.82 6.36 2.92; H 3.11 5.73 3.43; C -0.20 2.51 1.51; C -0.22 2.44 2.74; H -0.22 2.43 3.81"}}], "denser_layers": "With 16 copies PET-MAD's relaxations left no such layer: two copies came within bonding distance (32 starts). DFT didn't try that count. So the last row is where the search ended, and a real layer may saturate before or after it.", "lower_structures": ["In rev-vdW-DF2, with 15 in the cell, a start in which one of the slab's atoms left its site ended 0.96 eV a cell lower, so that layer is at best metastable."], "doubts": ["Some of these results are doubtful; see the notes after them."], "notes_on_the_results": {"doubts": ["With 5, 7, 10, 12, 13, 15 in the cell, atoms of the slab move by up to 1.7 Å, which the listed structures don't show. So those energies include a lifting of atoms or a rebuilding of the face, which wasn't searched for itself. They can lie several eV a cell above the lowest, so no further copy's energy is listed between such a row and the next."]}, "run_times": ["a search for a fragment's layers with the learned potential PET-MAD (175 atoms): 5,607 s on 16 vCPUs (AMD EPYC).", "anneals by molecular dynamics, and relaxations with a learned potential, and not DFT, 7 runs (118 to 160 atoms): 103 to 197 s each on one shared H100.", "relaxations with a learned potential, and not DFT, 7 runs (118 to 160 atoms): 1 to 4 s each on one shared H100.", "rev-vdW-DF2 relaxation of a slab in our DFT code, 29 runs (115 to 160 atoms): 108 to 1,899 s each on 16 vCPUs (AMD EPYC, Intel Xeon).", "rev-vdW-DF2 single point on a slab in our DFT code, with a search for lower electronic states, 9 runs (115 to 160 atoms): 36 to 1,599 s each on 16 vCPUs (AMD EPYC, Intel Xeon).", "r²SCAN+rVV10 single point on a slab in our DFT code, with a search for lower electronic states, 8 runs (115 to 160 atoms): 228 to 504 s each on 16 vCPUs (AMD EPYC, Intel Xeon).", "optB88-vdW single point on a slab in our DFT code, with a search for lower electronic states, 8 runs (115 to 160 atoms): 85 to 349 s each on 16 vCPUs (AMD EPYC, Intel Xeon).", "RPBE single point on a slab in our DFT code, with a search for lower electronic states, 8 runs (115 to 160 atoms): 57 to 113 s each on 16 vCPUs (AMD EPYC, Intel Xeon).", "rev-vdW-DF2 force constants of an adsorbate by finite differences in our DFT code, 7 runs (118 to 160 atoms): 493 to 1,590 s each on 16 vCPUs (AMD EPYC, Intel Xeon)."]}